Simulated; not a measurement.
{"material": "amorphous SiO₂/largely crystalline HfO₂ with an oxide layer of 50% Ca and 50% Ga", "family": "dipole layers between amorphous silica and largely crystalline hafnia", "design": {"dopant": "Ca", "codopant": "Ga", "share": 50}, "added_cations_1e14_per_cm2": {"Ca": 3.63, "Ga": 3.63}, "method": "Learned potentials made this structure. NEP89 quenched the two films, and PET-MAD relaxed them, and then, with every mass set to 25 u, melted the middle of the stack at 5000 K, held it at 3200 K for 4.5 ps, cooled it to 1400 K in 9 ps and then to 100 K, and relaxed it. r²SCAN at 500 eV (PAW, Γ point, dipole correction) then relaxed it for up to 12 steps, towards 0.12 eV/Å. Atoms tagged 0 stayed where the potentials put them, and those tagged 2 moved as one body. The undoped stacks' and crystalline oxides' values were calculated beforehand in the DFT code, with the same PAW files. A threshold shift is the vacuum step of a blank, which is the same stack with a layer of HfO₂, less this stack's.", "check_against_measurements": "This method missed its check: for six elements, differences between mean shifts were 0.32 V off, where 0.25 was allowed and predicting no change gives 0.44. That supports a large change's direction, and not its size. The other quantities are unchecked. No measured shift was compared for Ca. No measured shift was compared for Ga.", "limits": "There is no silicon channel, gate metal or fixed charge, and the layer was put at the interface by hand. The potentials have no explicit long-range electrostatics. PET-MAD's energies favour large dipoles more than r²SCAN's do, so it probably exaggerates differences between layers. The slab's free faces can set its gap. The melt's height is fixed by an assumed volume for each oxide, which the added thickness mostly repeats.", "note": "This is one small glass. Its step scatters from glass to glass by 0.6 to 1.2 V, depending on the layer, so only the mean of many is a prediction. A state's shares are as the DFT code divides it among the atoms, and another division would give other shares.", "zero_of_the_shifts": "The blank only adds HfO₂ to HfO₂, which should shift nothing, yet its vacuum step lies 0.26 ± 0.05 V from that of the stack with no layer, for an unknown cause. So the zero of these shifts is unsure by about that much, and those from the blank were mostly more negative than the measured ones.", "threshold_shift_of_all_cells_V": {"mean": -0.454, "standard_error": 0.081, "cells": 127, "mean_from_the_stack_with_no_layer": -0.193}, "r2SCAN": {"vacuum_step_hafnia_less_silica_eV": -2.353, "slab_gap_eV": 3.618, "highest_filled_state_shares": {"O": 0.95, "Si": 0.03, "Hf": 0.01, "Ga": 0.02, "Ca": 0.0}, "lowest_empty_state_shares": {"O": 0.51, "Si": 0.0, "Hf": 0.48, "Ga": 0.0, "Ca": 0.0}, "threshold_shift_V": 0.678, "largest_force_left_eV_per_angstrom": 0.108, "dopants": {"Ca": {"effective_coordination_number": 5.15, "oxygen_bond_angstrom": 2.368, "share_of_its_oxygens_on_Si": 0.27, "share_of_its_oxygens_on_Hf": 0.82}, "Ga": {"effective_coordination_number": 3.67, "oxygen_bond_angstrom": 1.855, "share_of_its_oxygens_on_Si": 0.47, "share_of_its_oxygens_on_Hf": 0.53}}, "Si_O_Si_bridges": 42, "oxygens_on_one_Si": 12, "O_O_bonds": 0}, "structure_from_the_learned_potentials": {"cell_angstrom": [10.5, 10.5, 29.0], "elements": "O O O Si O O O Si Si Si O O O O Si O O O O O O O O O O Si Si O O O Si Si O Si O O Si O O O Si Si Si O Si O O Si O O O O O O O O Si O Si O O Si Si O Si O Si Si O Si O O O Hf O O Hf O O Hf O O O Hf O O Hf Hf Hf O O Hf Hf O O O Hf Hf O O O O O O O Hf O Hf Hf Hf O O O O O O O Hf O O Hf O O Hf O Hf O O O Hf Hf O Hf O O O O O O O O Hf Hf O O O Ga O O O Ca Ca O Ca O Ga O Ga O O Ca Ga", "tags": "100111011010110110000010100110101110001000001010011100100010110000110111221221111112122221112211212222122111121212221111221121111111212112222121111111111111111111", "positions_angstrom": [[9.861, 0.255, 12.364], [8.244, 7.063, 5.352], [1.873, 1.411, 7.171], [5.139, 5.433, 13.167], [1.748, 6.857, 14.232], [2.291, 6.373, 10.351], [1.326, 9.439, 7.44], [7.322, 6.19, 11.242], [9.835, 2.698, 9.784], [7.905, 9.722, 8.647], [7.068, 2.964, 12.798], [9.821, 8.393, 6.63], [7.443, 5.726, 9.682], [3.358, 5.709, 12.433], [4.308, 3.884, 6.56], [2.786, 0.324, 12.194], [5.287, 3.023, 10.764], [9.495, 9.501, 8.977], [7.973, 9.884, 5.436], [5.726, 4.216, 5.837], [7.394, 2.097, 5.704], [3.8, 10.243, 7.665], [0.94, 5.043, 12.213], [7.485, 3.846, 7.753], [5.83, 5.745, 11.724], [7.238, 3.66, 6.14], [0.405, 1.994, 6.92], [0.453, 2.393, 10.968], [4.607, 3.861, 13.199], [1.698, 5.361, 7.907], [6.489, 9.209, 11.208], [2.68, 9.256, 8.288], [2.896, 3.912, 10.476], [3.269, 9.537, 11.374], [8.662, 1.969, 10.695], [7.784, 0.582, 7.766], [1.443, 4.853, 6.376], [3.001, 4.612, 5.866], [2.567, 1.983, 14.854], [8.394, 4.509, 5.362], [8.338, 4.94, 8.611], [3.43, 1.327, 7.561], [1.965, 6.646, 8.846], [0.536, 7.417, 8.903], [9.959, 9.703, 13.6], [4.382, 4.26, 8.164], [9.488, 4.247, 9.536], [0.031, 8.687, 8.033], [7.431, 8.528, 7.609], [2.556, 9.551, 9.903], [4.871, 9.278, 11.215], [7.118, 9.893, 12.503], [0.649, 3.451, 6.283], [0.347, 5.81, 5.573], [6.937, 9.963, 9.865], [4.195, 2.248, 6.473], [9.213, 5.822, 5.888], [9.158, 5.789, 7.515], [5.518, 2.764, 12.397], [9.852, 1.128, 6.04], [4.506, 6.756, 14.103], [2.292, 5.124, 11.331], [8.248, 0.815, 6.212], [3.086, 7.684, 8.227], [8.273, 8.459, 6.193], [10.147, 2.132, 8.316], [3.07, 7.071, 13.354], [4.17, 3.347, 9.604], [3.798, 1.894, 9.033], [9.729, 1.8, 11.964], [2.838, 8.282, 12.346], [7.222, 7.784, 11.148], [9.144, 1.135, 21.372], [5.22, 9.972, 22.073], [1.877, 0.79, 17.553], [3.946, 2.829, 23.271], [5.419, 6.292, 21.761], [7.996, 1.92, 18.554], [9.436, 8.05, 20.823], [2.204, 0.885, 19.493], [3.213, 2.559, 18.915], [9.645, 4.542, 18.367], [3.427, 9.658, 15.065], [2.84, 7.855, 23.017], [3.204, 8.127, 17.416], [1.052, 4.505, 21.578], [5.313, 2.759, 21.73], [7.773, 1.092, 22.909], [0.382, 6.501, 21.56], [1.268, 3.481, 16.856], [8.501, 5.668, 12.265], [6.358, 0.729, 19.045], [2.599, 4.508, 22.88], [3.4, 9.81, 23.466], [8.875, 3.918, 21.034], [7.163, 6.946, 20.755], [10.481, 2.703, 21.837], [4.421, 4.333, 18.951], [6.019, 8.241, 22.562], [6.868, 6.08, 23.258], [3.806, 4.412, 21.235], [6.334, 4.478, 21.354], [4.298, 3.968, 16.975], [8.734, 9.613, 22.871], [1.145, 8.45, 22.108], [9.342, 5.69, 16.522], [0.665, 2.484, 19.727], [10.107, 8.112, 18.602], [7.902, 3.804, 19.195], [7.994, 7.714, 22.432], [2.825, 9.533, 19.664], [9.142, 2.762, 23.39], [8.105, 4.193, 15.88], [1.468, 2.838, 23.443], [1.57, 6.264, 23.322], [1.124, 0.846, 21.902], [7.434, 9.719, 18.133], [6.595, 7.814, 18.996], [0.356, 6.894, 17.174], [1.073, 7.145, 19.757], [10.231, 9.942, 21.309], [3.873, 7.882, 21.359], [0.155, 10.101, 19.412], [8.188, 4.259, 13.834], [6.157, 0.149, 23.648], [7.958, 8.921, 16.216], [9.854, 9.336, 17.005], [4.865, 0.562, 17.706], [4.848, 6.546, 19.479], [3.018, 7.565, 19.305], [2.936, 2.422, 16.795], [8.738, 9.928, 14.659], [7.906, 4.406, 22.756], [5.846, 9.446, 20.062], [6.437, 1.031, 21.344], [8.17, 7.045, 15.677], [2.527, 5.22, 18.905], [6.667, 2.845, 23.239], [9.298, 6.138, 22.768], [3.823, 1.033, 21.395], [4.024, 6.12, 23.28], [4.59, 9.405, 16.609], [2.699, 1.228, 23.041], [6.242, 9.947, 15.42], [5.913, 7.875, 17.053], [8.398, 7.193, 18.257], [0.037, 6.454, 13.199], [5.71, 2.726, 19.627], [6.456, 5.27, 14.132], [5.102, 1.345, 13.09], [1.108, 3.632, 14.195], [10.026, 1.049, 17.692], [10.026, 5.291, 14.573], [5.996, 5.582, 16.239], [6.523, 4.944, 18.396], [6.256, 0.186, 13.795], [0.837, 10.099, 14.397], [1.049, 4.082, 18.659], [10.009, 8.165, 13.094], [9.675, 2.763, 13.285], [1.441, 8.474, 15.885], [2.502, 0.358, 13.978]]}, "structure_after_r2SCAN": {"cell_angstrom": [10.5, 10.5, 29.0], "elements": "O O O Si O O O Si Si Si O O O O Si O O O O O O O O O O Si Si O O O Si Si O Si O O Si O O O Si Si Si O Si O O Si O O O O O O O O Si O Si O O Si Si O Si O Si Si O Si O O O Hf O O Hf O O Hf O O O Hf O O Hf Hf Hf O O Hf Hf O O O Hf Hf O O O O O O O Hf O Hf Hf Hf O O O O O O O Hf O O Hf O O Hf O Hf O O O Hf Hf O Hf O O O O O O O O Hf Hf O O O Ga O O O Ca Ca O Ca O Ga O Ga O O Ca Ga", "tags": "100111011010110110000010100110101110001000001010011100100010110000110111221221111112122221112211212222122111121212221111221121111111212112222121111111111111111111", "positions_angstrom": [[9.865, 0.246, 12.266], [8.244, 7.063, 5.352], [1.873, 1.411, 7.171], [5.086, 5.433, 13.084], [1.743, 6.876, 14.22], [2.317, 6.381, 10.344], [1.326, 9.439, 7.44], [7.268, 6.2, 11.2], [9.826, 2.711, 9.769], [7.905, 9.722, 8.647], [7.009, 2.84, 12.872], [9.821, 8.393, 6.63], [7.431, 5.769, 9.639], [3.342, 5.726, 12.434], [4.308, 3.884, 6.56], [2.715, 0.349, 12.113], [5.301, 3.024, 10.751], [9.495, 9.501, 8.977], [7.973, 9.884, 5.436], [5.726, 4.216, 5.837], [7.394, 2.097, 5.704], [3.8, 10.243, 7.665], [0.931, 5.068, 12.18], [7.485, 3.846, 7.753], [5.763, 5.738, 11.634], [7.238, 3.66, 6.14], [0.405, 1.994, 6.92], [0.444, 2.41, 10.953], [4.563, 3.858, 13.154], [1.698, 5.361, 7.907], [6.463, 9.231, 11.195], [2.68, 9.256, 8.288], [2.909, 3.911, 10.483], [3.246, 9.549, 11.35], [8.64, 2.0, 10.676], [7.784, 0.582, 7.766], [1.443, 4.853, 6.376], [3.001, 4.612, 5.866], [2.544, 2.002, 14.772], [8.394, 4.509, 5.362], [8.338, 4.94, 8.611], [3.43, 1.327, 7.561], [1.965, 6.646, 8.846], [0.536, 7.417, 8.903], [9.938, 9.726, 13.524], [4.382, 4.26, 8.164], [9.486, 4.263, 9.541], [0.031, 8.687, 8.033], [7.431, 8.528, 7.609], [2.536, 9.546, 9.89], [4.847, 9.292, 11.229], [7.127, 9.996, 12.423], [0.649, 3.451, 6.283], [0.347, 5.81, 5.573], [6.898, 9.942, 9.831], [4.195, 2.248, 6.473], [9.213, 5.822, 5.888], [9.158, 5.789, 7.515], [5.462, 2.736, 12.381], [9.852, 1.128, 6.04], [4.512, 6.775, 14.065], [2.294, 5.13, 11.312], [8.248, 0.815, 6.212], [3.086, 7.684, 8.227], [8.273, 8.459, 6.193], [10.147, 2.132, 8.316], [3.066, 7.104, 13.346], [4.176, 3.347, 9.595], [3.798, 1.894, 9.033], [9.718, 1.8, 11.922], [2.812, 8.297, 12.327], [7.18, 7.797, 11.202], [9.001, 1.198, 21.232], [5.077, 10.034, 21.932], [1.785, 0.823, 17.436], [3.803, 2.892, 23.13], [5.276, 6.355, 21.62], [7.888, 1.971, 18.392], [9.297, 8.123, 20.678], [2.076, 0.936, 19.379], [3.114, 2.612, 18.823], [9.559, 4.601, 18.257], [3.38, 9.649, 14.949], [2.696, 7.917, 22.876], [3.161, 8.206, 17.323], [0.909, 4.568, 21.437], [5.17, 2.822, 21.59], [7.63, 1.155, 22.768], [0.239, 6.564, 21.42], [1.204, 3.491, 16.729], [8.432, 5.626, 12.205], [6.245, 0.797, 18.897], [2.456, 4.57, 22.739], [3.257, 9.872, 23.325], [8.73, 3.974, 20.889], [7.029, 7.013, 20.619], [10.338, 2.766, 21.697], [4.314, 4.396, 18.812], [5.876, 8.303, 22.421], [6.725, 6.142, 23.117], [3.663, 4.475, 21.094], [6.191, 4.54, 21.213], [4.226, 4.005, 16.862], [8.59, 9.676, 22.73], [1.002, 8.512, 21.967], [9.284, 5.749, 16.408], [0.538, 2.538, 19.586], [10.005, 8.185, 18.484], [7.781, 3.849, 19.037], [7.852, 7.776, 22.291], [2.65, 9.573, 19.55], [8.999, 2.825, 23.249], [8.062, 4.232, 15.814], [1.326, 2.9, 23.302], [1.427, 6.326, 23.181], [0.98, 0.909, 21.761], [7.309, 9.77, 18.004], [6.486, 7.864, 18.853], [0.281, 6.972, 17.072], [0.952, 7.186, 19.641], [10.088, 10.005, 21.168], [3.73, 7.945, 21.218], [0.021, 10.181, 19.282], [8.148, 4.246, 13.759], [6.014, 0.212, 23.507], [7.893, 8.958, 16.094], [9.76, 9.402, 16.891], [4.753, 0.66, 17.543], [4.731, 6.6, 19.356], [2.902, 7.607, 19.18], [2.893, 2.431, 16.703], [8.692, 9.976, 14.552], [7.763, 4.468, 22.615], [5.707, 9.508, 19.911], [6.294, 1.093, 21.203], [8.12, 7.089, 15.543], [2.424, 5.28, 18.746], [6.524, 2.907, 23.098], [9.155, 6.201, 22.627], [3.68, 1.095, 21.254], [3.882, 6.183, 23.139], [4.551, 9.46, 16.474], [2.556, 1.291, 22.9], [6.211, 10.034, 15.331], [5.85, 7.904, 16.902], [8.304, 7.276, 18.125], [0.07, 6.484, 13.169], [5.627, 2.795, 19.48], [6.423, 5.249, 14.022], [4.99, 1.324, 13.045], [1.077, 3.642, 14.147], [9.93, 1.127, 17.531], [9.998, 5.312, 14.505], [5.915, 5.64, 16.099], [6.435, 5.042, 18.271], [6.309, 0.317, 13.72], [0.797, 10.158, 14.336], [0.955, 4.124, 18.514], [10.004, 8.176, 13.056], [9.65, 2.74, 13.261], [1.393, 8.546, 15.821], [2.478, 0.388, 13.89]]}, "run_times": ["melt and quench of 2 cells with the learned potential PET-MAD, 64 runs (162 atoms): 1,924 to 5,153 s each on 4 vCPUs (AMD EPYC, Intel Xeon).", "r²SCAN relaxation, 127 runs (162 atoms): 104 to 951 s each on 16 vCPUs (AMD EPYC, Intel Xeon).", "HSE06 single point, 4 runs (162 atoms): 453 to 1,264 s each on 16 vCPUs (AMD EPYC, Intel Xeon)."]}